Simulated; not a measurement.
{"formula": "HfZrO4", "space_group": "P2_1", "property": "point defect", "of": {"defect": "interstitial O"}, "method": {"name": "HSE06 supercell at one k-point, with the atoms relaxed from where r²SCAN left them after a search in PBEsol, and corrected for its size, with r²SCAN's changes of energy in a larger supercell of 192 atoms", "program": "VASP 6.6.1, with our DFT code for the band gap and the permittivities, and pydefect 0.10.1 for the correction", "known_error": "This sort of defect wasn't checked systematically, but donors' levels deeper than 0.1 eV were 0.3 eV from measured ones on average, and anion vacancies' 0.5 eV; those tests had no larger supercell and no relaxation in the hybrid."}, "notes": ["Charges from +2 to −2 were calculated, in a supercell of 96 atoms whose images lie 10.5 Å apart. There, at one mean-value k-point, away from Γ, VASP relaxed 47 defect structures with PBEsol, and then, with r²SCAN, the best at each charge that the defect held. A relaxation stops, often at its first step in the second functional, once it is predicted to gain under 4 meV more in the first or 8 meV in the second, and that gain is counted. One that runs out of steps may have up to 50 meV left. The size correction (after Kumagai and Oba) uses a static permittivity of 20 to 26 by axis.", "Each charge's spin was chosen in PBEsol, at a k-point that splits degenerate levels, so a higher one may be the true one. Only its likeliest places were calculated, so a lower one may have been missed. Only the nearest neighbours are listed, so longer bonds may be left out.", "The remaining notes are on the crystal's structure and ground state.", "The gap in r²SCAN is typically 20 to 30% too narrow, by our tests."], "caution": "Some of these results are doubtful; see the notes after them.", "values": {"host_band_gap_eV": 5.74, "stable_charges": null, "transition_levels": [{"charges": "+2/0", "above_valence_band_eV": 0.94, "below_conduction_band_eV": 4.79}, {"charges": "0/-2", "above_valence_band_eV": 2.34, "below_conduction_band_eV": 3.4}]}, "structure": {"cell": {"a": 5.051, "b": 5.078, "c": 5.267, "beta": 90.03}, "sites": [["Hf", "2a", 0.2324, 0, 0.032], ["Zr", "2a", 0.2341, 0.5011, 0.4687], ["O", "2a", 0.0367, 0.2498, 0.7327], ["O", "2a", 0.0386, 0.7501, 0.7709], ["O", "2a", 0.428, 0.1387, 0.3662], ["O", "2a", 0.4338, 0.6433, 0.133]], "relaxed_in": "r²SCAN", "starting_structure": "an ordered model of a disordered alloy, made by putting other elements into a structure from the Materials Project or the Crystallography Open Database and relaxing it with the learned potential PET-OMat"}, "ground_state": {"method": "r²SCAN", "program": "our DFT code", "energy_above_hull_meV_per_atom": 19, "magnetic_order": "none"}, "notes_on_the_results": {"notes": ["VASP then relaxed the perfect cell and five of the defect's structures in HSE06, on the same lattice. The perfect cell's atoms moved by up to 0.03 Å, which gained 0.05 eV, and the defect's structures were given the same moves beforehand. The valence-band top is the perfect cell's highest level, moved by r²SCAN's step from its k-point to the true top. The gap of 5.74 eV is HSE06's by our DFT code on r²SCAN's structure, plus the 0.03 eV by which relaxing widened it at the cell's k-point. These values leave out spin–orbit coupling, which narrows the ground state's gap by 0.03 eV.", "The study in r²SCAN has these doubts. A separate search, for the crystal's doping limits, found this defect lower in the first supercell, with a formation energy at the valence-band top of 12.51 eV at a charge of −3. So which charges are stable isn't settled, nor is any level or energy that this undercuts. The hybrid started only from its structures, so a level beside a charge of −3 isn't settled here either.", "With r²SCAN, VASP also relaxed the states that are stable or nearly so in a larger supercell, of 192 atoms whose images lie 14.3 Å apart, and corrected them likewise. That changed their energies by +0.06 eV at +2, −0.01 eV at +1, −0.04 eV at 0, −0.10 eV at −1 and 0.00 eV at −2. HSE06 wasn't run in that cell, and its energies at those charges are given the same changes.", "As the Fermi level rises through the gap, the defect's charge seems to go from +2 to 0, then −2. (+2/0) lies 0.94 eV above the valence-band top and 4.79 eV below the conduction-band bottom. It takes more than one electron at once (negative U), and there the charge +1 lies 0.22 eV higher. (0/−2) lies 2.34 eV above the valence-band top and 3.40 eV below the conduction-band bottom. It takes more than one electron at once (negative U), and there the charge −1 lies 0.55 eV higher.", "Counting from the valence-band top, the study from r²SCAN's energies, in HSE06's gap of 5.71 eV on r²SCAN's structure, has (+2/+1) at 0.78 eV; (+1/0) at 0.80 eV; (0/−2) at 2.20 eV.", "At a charge of −2, it has 1 Hf at 2.08 Å, 2 Zr at 2.09 to 2.13 Å and 5 O at 2.26 to 2.51 Å, and one O atom has moved 0.9 Å away from it. At a charge of 0, it has 1 O at 1.43 Å, and one O atom has moved 0.8 Å away from it. At a charge of +2, it has 1 O at 1.45 Å, and one O atom has moved 1.4 Å away from it.", "The defect's own relaxation in HSE06 gained 0.06 eV at +2, 0.18 eV at +1, 0.06 eV at 0, 0.02 eV at −1 and 0.02 eV at −2.", "The following capture's numbers are only for information, and aren't settled, since one of its two states isn't counted as stable. At a charge of +2 the defect can capture an electron from the conduction-band bottom, which frees 4.57 eV. The atoms then rearrange, by 11.9 amu^½ Å in mass-weighted distance, and give 4.03 eV to phonons, so the emission peaks at 0.54 eV. Of that relaxation, 0.27 eV is the correction for the cell's size, mostly for the ions' polarisation beyond it. The motion and its forces are only those within the cell. An atom moves by 1.5 Å or more, so that distance is too long if a like site lies nearer. By the forces that set off that motion, the phonons' mean energy is 48 meV, and so the Huang–Rhys factor is 84. That makes the band 1.03 eV wide at half its height in the cold, and 1.21 eV at 300 K. The two states' parabolas cross 0.02 eV up, which is the classical barrier to capture without light. Any error in HSE06's gap passes into these energies. This capture is at the level (+2/+1), 1.17 eV above the valence-band top and 4.57 eV below the conduction-band bottom. That isn't among the levels above, since the state at a charge of +1 misses being stable by 0.22 eV where it comes nearest. In that state, with one unpaired electron and 83% of the atoms' spin on two O, it has 1 O at 1.31 Å.", "HSE06 often makes so wide a gap too narrow, by a few tenths of an eV or, in the widest, by over 2 eV, so levels may lie further from one edge or both than is given, and one just inside the true gap may be missed."]}, "run_times": {"this_property": ["Our DFT code, r²SCAN single point (12 atoms, 90 k-points): 17 s on 4 vCPUs (Intel Xeon Platinum 8488C).", "Our DFT code, HSE06 single point with band energies (12 atoms, 36 k-points, bands at 9 k-points): 2.0 min on 16 vCPUs (AMD EPYC).", "Our DFT code, r²SCAN single point with band energies (12 atoms, 128 k-points, bands at 4 k-points): 21 s on 4 vCPUs (Intel Xeon).", "Our DFT code, r²SCAN DFPT Γ-point phonons, permittivity and Born charges with their ground state (12 atoms, 90 k-points, 90-point k-mesh for the density and further k-points of its own for the field's response): 1.8 min on 4 vCPUs (Intel Xeon 6975P-C).", "pydefect, finite-size charge corrections, 46 runs: 2 to 3 s each on 4 vCPUs, summing to 1.8 min.", "Its runs, timed or not, include those on the perfect crystal, and the semilocal search for the defect's structures."]}}